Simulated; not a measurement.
{"material": "amorphous SiO₂/largely crystalline HfO₂ with an oxide layer of 75% Sn and 25% Ag", "family": "dipole layers between amorphous silica and largely crystalline hafnia", "design": {"dopant": "Sn", "codopant": "Ag", "share": 25}, "added_cations_1e14_per_cm2": {"Ag": 1.81, "Sn": 5.44}, "method": "Learned potentials made this structure. NEP89 quenched the two films, and PET-MAD relaxed them, and then, with every mass set to 25 u, melted the middle of the stack at 5000 K, held it at 3200 K for 4.5 ps, cooled it to 1400 K in 9 ps and then to 100 K, and relaxed it. r²SCAN at 500 eV (PAW, Γ point, dipole correction) then relaxed it for up to 12 steps, towards 0.12 eV/Å. Atoms tagged 0 stayed where the potentials put them, and those tagged 2 moved as one body. The undoped stacks' and crystalline oxides' values were calculated beforehand in the DFT code, with the same PAW files. A threshold shift is the vacuum step of a blank, which is the same stack with a layer of HfO₂, less this stack's.", "check_against_measurements": "This method missed its check: for six elements, differences between mean shifts were 0.32 V off, where 0.25 was allowed and predicting no change gives 0.44. That supports a large change's direction, and not its size. The other quantities are unchecked. No measured shift was compared for Ag. No measured shift was compared for Sn.", "limits": "There is no silicon channel, gate metal or fixed charge, and the layer was put at the interface by hand. The potentials have no explicit long-range electrostatics. PET-MAD's energies favour large dipoles more than r²SCAN's do, so it probably exaggerates differences between layers. The slab's free faces can set its gap. The melt's height is fixed by an assumed volume for each oxide, which the added thickness mostly repeats.", "note": "This is one small glass. Its step scatters from glass to glass by 0.6 to 1.2 V, depending on the layer, so only the mean of many is a prediction. A state's shares are as the DFT code divides it among the atoms, and another division would give other shares.", "zero_of_the_shifts": "The blank only adds HfO₂ to HfO₂, which should shift nothing, yet its vacuum step lies 0.26 ± 0.05 V from that of the stack with no layer, for an unknown cause. So the zero of these shifts is unsure by about that much, and those from the blank were mostly more negative than the measured ones. This layer's mean shift is negative from the blank and positive from the stack with no layer, so the calculation doesn't show which way it moves a threshold.", "threshold_shift_of_all_cells_V": {"mean": -0.268, "standard_error": 0.071, "cells": 116, "mean_from_the_stack_with_no_layer": 0.018}, "r2SCAN": {"vacuum_step_hafnia_less_silica_eV": -1.708, "slab_gap_eV": 2.444, "highest_filled_state_shares": {"Si": 0.01, "O": 0.36, "Hf": 0.02, "Sn": 0.01, "Ag": 0.6}, "lowest_empty_state_shares": {"Si": 0.03, "O": 0.56, "Hf": 0.09, "Sn": 0.24, "Ag": 0.08}, "threshold_shift_V": 0.46, "largest_force_left_eV_per_angstrom": 0.114, "dopants": {"Ag": {"effective_coordination_number": 3.05, "oxygen_bond_angstrom": 2.343, "share_of_its_oxygens_on_Si": 0.33, "share_of_its_oxygens_on_Hf": 0.5}, "Sn": {"effective_coordination_number": 5.28, "oxygen_bond_angstrom": 2.043, "share_of_its_oxygens_on_Si": 0.32, "share_of_its_oxygens_on_Hf": 0.68}}, "Si_O_Si_bridges": 40, "oxygens_on_one_Si": 16, "O_O_bonds": 0}, "structure_from_the_learned_potentials": {"cell_angstrom": [10.5, 10.5, 29.0], "elements": "Si O O O O O O Si O Si O O Si O Si Si O O O O O O O Si O Si Si Si O Si O O Si O Si O O O Si Si O O O O O O Si Si O O O O O O Si Si O O O O O Si Si O O O O Si O Si O Si Hf O O Hf O O Hf Hf Hf O O Hf O O Hf O O O O O O Hf Hf O O Hf O O O O O O O O Hf O O Hf O O Hf Hf O O Hf O O O O O O Hf O Hf O O O Hf O O O Hf Hf Hf Hf O O O O O Hf Hf Sn Sn Ag O O O O O Sn Sn O O O O O Sn O O O Ag Sn", "tags": "111010101010111010011001010101100011111010010110000111001101001101000001211112221112221121212212111211121112221221221211222121111212212121212222111111111111111111111", "positions_angstrom": [[9.089, 4.554, 11.166], [3.056, 10.247, 11.187], [7.742, 3.053, 14.902], [4.388, 4.452, 6.085], [6.457, 5.287, 17.668], [7.135, 4.186, 6.018], [1.622, 8.56, 9.363], [8.097, 5.47, 6.393], [7.192, 2.157, 12.45], [2.338, 1.19, 5.829], [6.47, 1.29, 9.85], [5.652, 2.505, 7.462], [5.4, 7.272, 9.678], [6.759, 6.388, 9.967], [7.262, 1.747, 14.065], [0.326, 8.301, 8.454], [8.123, 8.156, 11.679], [5.387, 7.601, 8.062], [7.51, 8.94, 6.996], [6.592, 10.272, 12.106], [0.325, 6.458, 14.114], [2.685, 3.723, 7.797], [7.8, 0.941, 7.586], [0.696, 2.284, 11.099], [9.202, 10.196, 5.44], [6.288, 1.229, 11.479], [0.176, 9.542, 5.772], [0.825, 7.793, 13.301], [9.549, 5.746, 5.692], [3.386, 1.305, 11.047], [3.844, 5.727, 17.471], [5.148, 8.707, 5.8], [6.307, 1.23, 8.234], [0.181, 9.492, 7.386], [5.145, 5.326, 16.602], [5.345, 6.579, 15.531], [9.521, 8.3, 9.426], [3.862, 6.89, 10.063], [7.345, 5.125, 9.116], [5.132, 10.328, 6.057], [10.448, 1.044, 11.834], [1.743, 5.409, 5.857], [5.978, 4.854, 8.299], [8.355, 0.547, 14.238], [0.517, 6.892, 7.664], [3.483, 1.854, 9.512], [6.779, 7.214, 14.981], [0.481, 6.482, 6.09], [0.49, 7.967, 5.304], [2.345, 2.781, 5.372], [3.814, 0.568, 5.512], [5.602, 8.382, 10.891], [10.448, 3.688, 11.291], [2.044, 7.858, 15.85], [2.765, 4.144, 6.227], [6.256, 7.944, 6.732], [7.95, 4.006, 10.123], [6.389, 8.033, 13.589], [8.501, 5.274, 7.968], [4.759, 1.681, 11.78], [6.557, 0.323, 5.394], [7.849, 10.387, 6.325], [6.668, 8.672, 12.11], [5.834, 1.29, 14.642], [1.267, 0.123, 5.2], [0.945, 2.239, 9.491], [5.297, 0.058, 7.682], [2.272, 2.344, 8.542], [1.971, 1.234, 7.413], [5.749, 4.013, 6.908], [7.004, 6.656, 6.113], [9.383, 7.599, 10.874], [9.96, 2.356, 23.365], [4.419, 2.324, 18.069], [7.179, 4.086, 20.041], [0.048, 6.044, 19.749], [1.895, 0.665, 20.166], [3.562, 4.105, 23.792], [2.12, 7.604, 22.27], [4.711, 5.853, 23.358], [8.983, 4.478, 14.477], [7.12, 2.344, 18.096], [7.072, 0.79, 20.188], [9.959, 5.855, 23.374], [5.96, 5.854, 21.773], [6.002, 0.603, 23.739], [0.554, 2.458, 19.637], [1.888, 4.228, 20.151], [8.811, 7.607, 23.8], [1.71, 9.671, 18.037], [8.814, 0.612, 23.8], [0.501, 0.684, 15.697], [8.812, 4.104, 23.795], [4.709, 9.351, 23.364], [8.492, 4.03, 18.091], [0.71, 9.349, 21.788], [1.732, 2.238, 18.009], [4.563, 1.998, 15.974], [1.254, 5.848, 18.171], [0.754, 4.107, 23.738], [7.169, 7.546, 20.056], [1.88, 7.367, 20.158], [2.736, 2.173, 15.329], [3.238, 9.352, 21.976], [7.09, 9.562, 18.345], [5.062, 3.941, 15.83], [5.714, 9.179, 19.734], [8.49, 2.357, 21.976], [0.754, 0.606, 23.738], [7.376, 7.606, 22.267], [9.816, 7.941, 19.668], [3.562, 7.604, 23.791], [9.961, 9.355, 23.375], [3.067, 5.791, 19.289], [8.489, 9.358, 21.989], [3.234, 5.854, 21.975], [3.115, 0.721, 18.391], [0.717, 2.354, 21.783], [2.227, 2.28, 11.759], [9.869, 0.704, 19.944], [0.708, 5.858, 21.787], [3.241, 2.353, 21.982], [6.003, 4.11, 23.739], [5.713, 2.471, 19.607], [3.563, 0.602, 23.795], [0.506, 9.538, 19.662], [9.837, 4.482, 16.446], [10.443, 2.793, 14.292], [9.809, 4.076, 19.688], [7.377, 0.607, 22.272], [2.4, 7.782, 12.8], [8.488, 5.857, 21.985], [6.002, 7.6, 23.734], [8.441, 7.963, 17.888], [7.374, 4.107, 22.267], [0.965, 2.789, 16.131], [4.709, 2.354, 23.371], [0.357, 9.206, 14.085], [5.963, 2.36, 21.788], [7.803, 5.999, 14.822], [0.753, 7.606, 23.748], [5.963, 9.35, 21.781], [2.124, 4.103, 22.266], [2.126, 0.603, 22.268], [6.109, 5.83, 19.66], [2.748, 8.311, 10.92], [2.554, 3.78, 13.589], [4.616, 4.445, 19.798], [9.59, 9.772, 17.796], [9.67, 2.288, 17.901], [4.041, 0.112, 16.755], [10.054, 7.612, 16.643], [0.686, 9.284, 16.279], [0.945, 6.184, 16.151], [4.656, 7.376, 19.508], [8.808, 6.012, 18.494], [7.321, 8.088, 16.223], [8.505, 4.704, 12.612], [0.158, 7.943, 11.809], [8.347, 0.745, 18.557], [9.46, 6.017, 10.577], [4.585, 0.33, 19.71], [1.859, 4.54, 15.642], [4.223, 8.529, 16.168], [10.238, 0.777, 13.808]]}, "structure_after_r2SCAN": {"cell_angstrom": [10.5, 10.5, 29.0], "elements": "Si O O O O O O Si O Si O O Si O Si Si O O O O O O O Si O Si Si Si O Si O O Si O Si O O O Si Si O O O O O O Si Si O O O O O O Si Si O O O O O Si Si O O O O Si O Si O Si Hf O O Hf O O Hf Hf Hf O O Hf O O Hf O O O O O O Hf Hf O O Hf O O O O O O O O Hf O O Hf O O Hf Hf O O Hf O O O O O O Hf O Hf O O O Hf O O O Hf Hf Hf Hf O O O O O Hf Hf Sn Sn Ag O O O O O Sn Sn O O O O O Sn O O O Ag Sn", "tags": "111010101010111010011001010101100011111010010110000111001101001101000001211112221112221121212212111211121112221221221211222121111212212121212222111111111111111111111", "positions_angstrom": [[9.193, 4.726, 11.101], [3.044, 10.334, 11.181], [7.769, 3.464, 14.794], [4.388, 4.452, 6.085], [6.446, 5.756, 17.527], [7.135, 4.186, 6.018], [1.661, 8.535, 9.32], [8.097, 5.47, 6.393], [7.202, 2.421, 12.375], [2.338, 1.19, 5.829], [6.488, 1.426, 9.823], [5.652, 2.505, 7.462], [5.448, 7.371, 9.686], [6.764, 6.428, 9.963], [7.301, 2.124, 14.008], [0.326, 8.301, 8.454], [8.158, 8.191, 11.676], [5.387, 7.601, 8.062], [7.51, 8.94, 6.996], [6.808, 10.47, 12.012], [0.231, 6.828, 14.061], [2.685, 3.723, 7.797], [7.8, 0.941, 7.586], [0.737, 2.432, 11.068], [9.202, 10.196, 5.44], [6.346, 1.404, 11.446], [0.176, 9.542, 5.772], [0.808, 8.132, 13.255], [9.549, 5.746, 5.692], [3.406, 1.386, 11.048], [3.83, 6.184, 17.333], [5.148, 8.707, 5.8], [6.307, 1.23, 8.234], [0.181, 9.492, 7.386], [5.129, 5.772, 16.474], [5.319, 7.026, 15.423], [9.511, 8.416, 9.389], [3.943, 6.994, 10.197], [7.339, 5.162, 9.111], [5.132, 10.328, 6.057], [10.422, 1.244, 11.801], [1.743, 5.409, 5.857], [5.978, 4.854, 8.299], [8.39, 0.935, 14.25], [0.517, 6.892, 7.664], [3.496, 1.883, 9.501], [6.771, 7.598, 14.887], [0.481, 6.482, 6.09], [0.49, 7.967, 5.304], [2.345, 2.781, 5.372], [3.814, 0.568, 5.512], [5.734, 8.6, 10.746], [10.55, 3.867, 11.264], [2.085, 8.261, 15.72], [2.765, 4.144, 6.227], [6.256, 7.944, 6.732], [8.034, 4.111, 10.128], [6.36, 8.352, 13.488], [8.501, 5.274, 7.968], [4.79, 1.729, 11.774], [6.557, 0.323, 5.394], [7.849, 10.387, 6.325], [6.748, 8.875, 12.002], [5.875, 1.673, 14.582], [1.267, 0.123, 5.2], [0.94, 2.317, 9.467], [5.297, 0.058, 7.682], [2.272, 2.344, 8.542], [1.971, 1.234, 7.413], [5.749, 4.013, 6.908], [7.004, 6.656, 6.113], [9.434, 7.737, 10.845], [9.984, 2.959, 23.197], [4.455, 2.856, 17.925], [7.207, 4.685, 19.892], [0.052, 6.613, 19.606], [1.914, 1.245, 20.01], [3.586, 4.708, 23.624], [2.144, 8.206, 22.102], [4.735, 6.456, 23.19], [9.012, 4.901, 14.377], [7.17, 2.921, 17.959], [7.106, 1.351, 20.016], [9.982, 6.458, 23.206], [5.984, 6.457, 21.605], [6.026, 1.206, 23.571], [0.59, 3.025, 19.476], [1.908, 4.808, 19.996], [8.834, 8.209, 23.632], [1.774, 10.177, 17.919], [8.838, 1.215, 23.632], [0.608, 1.096, 15.585], [8.835, 4.707, 23.627], [4.733, 9.953, 23.196], [8.518, 4.596, 17.942], [0.734, 9.951, 21.62], [1.782, 2.778, 17.868], [4.585, 2.458, 15.835], [1.265, 6.398, 18.046], [0.777, 4.71, 23.57], [7.188, 8.136, 19.88], [1.902, 7.959, 19.996], [2.772, 2.596, 15.165], [3.262, 9.955, 21.808], [7.131, 10.148, 18.153], [5.064, 4.397, 15.68], [5.758, 9.779, 19.555], [8.513, 2.959, 21.808], [0.778, 1.208, 23.57], [7.399, 8.208, 22.098], [9.831, 8.503, 19.543], [3.586, 8.206, 23.622], [9.985, 9.957, 23.207], [3.088, 6.362, 19.145], [8.512, 9.96, 21.821], [3.258, 6.456, 21.807], [3.149, 1.264, 18.28], [0.741, 2.957, 21.614], [2.259, 2.385, 11.733], [9.895, 1.284, 19.796], [0.732, 6.461, 21.618], [3.265, 2.955, 21.813], [6.027, 4.713, 23.57], [5.749, 3.058, 19.449], [3.587, 1.204, 23.626], [0.519, 10.094, 19.512], [9.88, 5.0, 16.328], [10.453, 3.179, 14.192], [9.838, 4.633, 19.516], [7.4, 1.209, 22.104], [2.389, 7.983, 12.802], [8.511, 6.459, 21.817], [6.026, 8.203, 23.566], [8.469, 8.522, 17.741], [7.397, 4.709, 22.098], [1.015, 3.239, 15.982], [4.733, 2.956, 23.203], [0.377, 9.575, 13.99], [5.987, 2.963, 21.62], [7.772, 6.369, 14.725], [0.776, 8.208, 23.58], [5.987, 9.952, 21.613], [2.148, 4.706, 22.098], [2.149, 1.205, 22.099], [6.13, 6.414, 19.485], [2.742, 8.414, 10.91], [2.579, 4.212, 13.411], [4.648, 5.022, 19.665], [9.644, 10.31, 17.674], [9.711, 2.829, 17.727], [4.094, 0.592, 16.683], [10.092, 8.12, 16.546], [0.788, 9.713, 16.176], [0.942, 6.617, 16.039], [4.692, 7.961, 19.31], [8.799, 6.574, 18.357], [7.334, 8.503, 16.097], [8.567, 4.983, 12.515], [0.191, 8.225, 11.74], [8.397, 1.31, 18.387], [9.622, 6.171, 10.516], [4.611, 0.905, 19.605], [1.878, 4.982, 15.489], [4.281, 9.014, 16.052], [10.254, 1.135, 13.761]]}, "run_times": ["melt and quench of 2 cells with the learned potential PET-MAD, 64 runs (165 atoms): 2,189 to 5,012 s each on 4 vCPUs (AMD EPYC, Intel Xeon).", "r²SCAN relaxation, 127 runs (165 atoms): 136 to 1,533 s each on 16 vCPUs (AMD EPYC, Intel Xeon).", "HSE06 single point, 4 runs (165 atoms): 758 to 1,166 s each on 16 vCPUs (Intel Xeon)."]}